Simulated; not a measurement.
{"formula": "Cu4TiTe4", "space_group": "I-42m", "property": "surface energy and band edges", "of": {"face": "(0 0 1)", "termination": "Cu, with 2 Te at 1.34 Å beneath it as cut"}, "method": {"name": "r²SCAN on a slab, with HSE06 for the band edges that are marked so", "program": "dft", "known_error": "In our tests on ten faces, ionisation energies were on average 0.4 eV off in HSE06 and 0.8 in r²SCAN, and up to 1.1 and 1.7 too low (MgO), and seven faces' affinities 0.3 and 0.4 eV off on average, and up to 0.9 and 1.2; the surface energy is untested."}, "notes": ["The cut breaks 11.3 Cu–Te (2.63 Å) bonds per nm², for the two new faces together.", "The slab is bare and stoichiometric. A learned potential (PET-OMat) chose its cut and starting positions, from which r²SCAN relaxed it, with its middle held. A reconstruction may have been missed.", "The values leave out spin–orbit coupling.", "The remaining notes are on the crystal's structure and ground state.", "r²SCAN puts Cu's and Ag's filled d levels too high, so such a compound's gap is typically 0.6 to 1.1 eV too narrow, and can close."], "values": {"surface_energy_J_per_m2": 0.47, "ionisation_energy_eV": 4.3, "electron_affinity_eV": 3.22, "ionisation_energy_hse06_eV": 4.58, "electron_affinity_hse06_eV": 3.02, "gap_at_face_eV": 1.08, "tensile_surface_stress_averaged_over_directions_N_per_m": -0.1, "outer_atoms_move_out_from_slab_middle_A": {"Cu": -0.28}}, "structure": {"cell": {"a": 5.959, "c": 12.052}, "sites": [["Cu", "4c", 0, 0.5, 0], ["Cu", "4e", 0, 0, 0.2367], ["Ti", "2a", 0, 0, 0], ["Te", "8i", 0.2426, 0.2426, 0.3745]], "relaxed_in": "r²SCAN", "starting_structure": "a calculated one, made by putting other elements into a structure from the Materials Project or the Crystallography Open Database and relaxing it with the learned potential PET-OMat", "slab": {"atoms": 36, "thickness_A": 24.1, "surface_cell": {"a": 5.96, "b": 5.96, "gamma": 90.0}}}, "ground_state": {"method": "r²SCAN", "program": "dft", "energy_above_hull_meV_per_atom": 0, "magnetic_order": "none"}, "run_times": {"this_property": ["The learned potential PET-OMat, first guess at the structure, which DFT may not use (9 atoms): 16 s on 4 vCPUs (Intel Xeon).", "The learned potential PET-OMat, screening and relaxations of candidate slabs, 3 runs (at most 128 atoms): from 33 s (1 face) to 6.0 min (12 faces) on 16 vCPUs (AMD EPYC), summing to 7.4 min.", "r²SCAN relaxation in a fixed cell, 3 runs (cell with vacuum): from 26 s (27 atoms, 9 k-points, 4 steps) to 6.9 min (54 atoms, 6 k-points, 5 steps) on 4 vCPUs (Intel Xeon), summing to 9.2 min.", "r²SCAN relaxation in a fixed cell, 5 runs (cell with vacuum): from 16 s (36 atoms, 9 k-points, 2 steps) to 1.7 min (72 atoms, 6 k-points, 4 steps) on 16 vCPUs, summing to 5.1 min.", "r²SCAN single point, 14 runs: from 5 s (9 atoms, 4×4×4 k-mesh) to 13 min (9 atoms, 1,040 k-points) on 4 vCPUs, summing to 28 min.", "r²SCAN single point, 9 runs (cell with vacuum): from 19 s (54 atoms, 3 k-points) to 2.5 min (36 atoms, 80 k-points) on 16 vCPUs (AMD EPYC), summing to 8.9 min.", "r²SCAN single point with band energies, 4 runs (cell with vacuum): from 33 s (36 atoms, 16 k-points, bands at 17 k-points) to 4.0 min (72 atoms, 6 k-points, bands at 17 k-points) on 16 vCPUs (AMD EPYC), summing to 10 min.", "r²SCAN single point with band energies, 2 runs (9 atoms, bands at 1 k-point): 9 s (75 k-points) and 13 s (32 k-points) on 4 vCPUs (Intel Xeon).", "HSE06 single point with band energies (9 atoms, 75 k-points, bands at 8 k-points): 34 s on 16 vCPUs (AMD EPYC).", "HSE06 single point, 4 runs (cell with vacuum): from 65 s (27 atoms, 9 k-points) to 3.7 min (54 atoms, 4 k-points) on 16 vCPUs (AMD EPYC), summing to 8.4 min.", "Together these used 13 vCPU-hours.", "These runs were for 5 cuts of its faces together."]}}